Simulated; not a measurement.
{"material": "amorphous Sb₂₃Ga₁₇Se₆₀", "nominal_atomic_percent": {"Ga": 17.0, "Sb": 23.0, "Se": 60.0}, "how_its_cells_were_made": "A learned potential (a NEP) cooled 6 melts of about 100 atoms (starting temperature 1200 K) at 0.7 K/ps, under 0.3 GPa, and another, PET-MAD, annealed them. VASP, in r²SCAN+rVV10 without spin, then relaxed each glass's atoms and volume at 0 K. The melts were cooled under a load, which was chosen to bring six trial glasses near their measured densities. So fast a quench leaves more disorder than a real glass has, and the composition may really crystallise or unmix.", "cell": "Number 5 of 6. One cell's values scatter about the glass's.", "atoms_in_the_cell": {"Ga": 17, "Sb": 23, "Se": 60}, "structure": {"method": "A learned potential's quench, last relaxed in r²SCAN+rVV10 by our DFT code.", "cubic_cell_side_angstrom": 14.188, "positions_angstrom": {"Ga": [[0.88, 11.89, 0.6], [11.89, 6.26, 10.82], [2.16, 3.45, 5.57], [9.59, 11.35, 1.31], [0.49, 4.74, 12.45], [5.25, 12.66, 4.75], [2.35, 11.29, 3.94], [11.93, 2.72, 10.35], [8.03, 8.2, 0.04], [5.53, 3.46, 7.14], [7.47, 13.8, 2.6], [2.23, 1.11, 7.48], [9.21, 4.56, 1.15], [3.12, 4.14, 9.75], [0.97, 7.36, 9.87], [10.21, 7.56, 3.11], [3.93, 13.46, 1.3]], "Sb": [[12.81, 5.63, 5.44], [4.66, 10.1, 7.2], [7.79, 6.93, 6.19], [4.47, 0.47, 10.47], [11.15, 0.73, 0.79], [6.85, 12.45, 12.83], [0.58, 11.51, 8.24], [4.99, 8.87, 11.22], [11.27, 13.83, 4.35], [13.26, 10.28, 4.8], [13.09, 3.98, 2.28], [5.41, 6.17, 1.81], [3.35, 6.45, 6.71], [10.73, 13.29, 8.05], [10.54, 8.95, 7.49], [8.95, 2.59, 8.67], [7.06, 4.45, 12.65], [8.5, 7.13, 10.09], [1.48, 1.66, 0.1], [13.33, 13.6, 11.31], [2.49, 7.94, 13.98], [13.2, 9.26, 12.79], [7.02, 12.8, 8.52]], "Se": [[13.0, 6.45, 13.0], [8.87, 5.61, 3.2], [13.39, 6.07, 9.01], [10.39, 4.41, 11.07], [9.45, 1.12, 2.89], [14.14, 2.76, 11.26], [4.02, 2.76, 11.52], [1.02, 9.4, 11.2], [7.55, 9.14, 11.93], [1.42, 13.85, 9.18], [4.47, 4.01, 5.08], [9.39, 12.39, 13.33], [10.23, 8.99, 0.96], [7.89, 11.51, 2.87], [7.86, 3.74, 6.62], [4.97, 11.18, 9.99], [12.96, 12.18, 13.53], [6.03, 0.61, 4.22], [9.25, 8.86, 4.96], [3.23, 1.48, 1.94], [13.81, 12.54, 6.09], [1.64, 1.16, 5.22], [1.41, 9.21, 4.54], [2.53, 8.34, 8.34], [9.16, 11.65, 9.38], [8.56, 0.45, 7.16], [4.44, 11.48, 2.71], [5.01, 5.27, 8.69], [13.51, 1.33, 1.98], [4.91, 8.03, 5.36], [1.54, 4.23, 0.36], [7.07, 0.31, 11.11], [5.06, 5.88, 13.41], [4.78, 1.17, 7.88], [11.43, 2.64, 7.94], [10.72, 8.42, 10.49], [12.6, 11.56, 9.77], [7.26, 8.56, 8.26], [0.47, 9.41, 0.83], [6.58, 8.48, 1.85], [9.99, 6.35, 7.61], [11.63, 12.42, 2.18], [3.11, 7.3, 2.21], [7.47, 3.05, 0.57], [13.09, 8.81, 6.97], [1.06, 5.29, 4.49], [2.68, 12.8, 13.53], [10.11, 12.03, 5.74], [0.78, 12.68, 2.84], [11.26, 3.54, 0.39], [6.18, 14.18, 0.5], [11.02, 0.56, 11.16], [12.57, 7.12, 3.26], [3.24, 12.24, 6.08], [8.98, 6.15, 13.43], [4.3, 9.71, 13.54], [2.31, 5.87, 11.24], [11.84, 3.42, 4.48], [6.78, 11.29, 6.13], [1.56, 3.4, 8.06]]}}, "density": {"method": "The volume that VASP's r²SCAN+rVV10 gave after the learned potential's quench.", "known_error": "It was about 4% under the measured density in 32 chalcogenide glasses and films.", "g_per_cm3": 5.07}, "thermal_conductivity": {"method": "Calculated by the harmonic theory of Allen and Feldman, in r²SCAN+rVV10 without spin, by our plane-wave PAW DFT code. That relaxed the cell's atoms again at its volume, to 0.003 eV/Å, and found its force constants by perturbation theory, at 420 eV and Γ. They were interpolated to 4×4×4 wavevectors, with the long-ranged forces of the Born charges. A mode's diffusivity sums its couplings to the others by the heat flux, and we gave that sum's delta function a Gaussian's standard deviation of 0.38 meV, which is four spacings of the lower half of the modes. The modes have Bose–Einstein statistics, and the structure is frozen at every temperature. Anharmonicity, the long free paths of sound waves, any electrons' heat and a film's interfaces are left out.", "known_error": "It usually reads low, and it failed its check on changes. For about 35 chalcogenide glasses and films at room temperature, it gave a median of about 0.75 of the measured value, and 0.6 to 1.15 for eight in ten. Most bulk selenides read about 0.7, as did Ge₂Sb₂Te₅, the best-measured film, while one laboratory's films and two Te-rich glasses mostly read high. It followed the changes among bulk Ge–Ga–Se glasses, but among like tellurides it did worse than assuming none. Other temperatures are unchecked, and many such glasses soften or crystallise below 600 K.", "at_300_k_w_per_m_k": 0.192, "along_x_y_and_z_at_300_k_w_per_m_k": [0.208, 0.201, 0.167], "by_temperature_w_per_m_k": {"100 K": 0.168, "150 K": 0.182, "200 K": 0.187, "250 K": 0.19, "300 K": 0.192, "400 K": 0.194, "500 K": 0.194, "600 K": 0.195}}, "dielectric_response": {"method": "Perturbation theory in r²SCAN+rVV10 by our DFT code, on one shifted k-point, with the ions' part from the harmonic modes at Γ. One soft mode can dominate that part in a cell.", "known_error": "These weren't checked against measurements, and defect levels in a quenched cell's gap can inflate them. In 99 chalcogenide cells the electronic constant was a median 6% above that of a method in VASP, and the static one 9%.", "electronic_dielectric_constant": 8.99, "static_dielectric_constant": 20.2, "mean_born_charges_e": {"Ga": 2.61, "Sb": 3.11, "Se": -1.93}}, "run_times": ["r²SCAN+rVV10 relaxation, perturbation theory with a field and Allen–Feldman sums in our DFT code (100 atoms): 2,893 s on 16 vCPUs (AMD EPYC)."]}